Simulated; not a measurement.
{"material": "amorphous Al₅₁La₃₃Ta₁₆ oxide", "family": "amorphous high-κ oxides", "design": {"base": "Al", "second": "Ta", "second_percent": 16, "third": "La", "third_percent": 33, "fourth": null, "fourth_percent": 0, "nitrogen": 0}, "nominal_atomic_percent": {"Al": 19.17, "La": 12.41, "O": 62.41, "Ta": 6.02}, "method": "One cell of this glass, which learned potentials quenched from the melt and DFT then relaxed. One cell's values scatter about the glass's. Springs kept the hot anions from pairing. So fast a quench leaves more disorder than a real glass has, and the composition may really crystallise or unmix. VASP then calculated the cells in r²SCAN+rVV10 at one k-point, without spin. A cell counts as relaxed if no force is over 0.15 eV/Å. A learned potential proposes how the ions follow a strain or a field, and directions in which it slides are pinned. That can leave one cell's modulus a fifth too high. The moduli are Voigt's averages, an upper bound. Neighbours are counted within 1.32 times the cation's usual distance to its three nearest anions, and their means are over the cations. The mean bond length averages each kind of bond's median. The formation energy is from the elements' crystals and molecules, whose runs had their own cutoff and k-meshes, with no correction. The electrons' responses are plain r²SCAN's. The spectrum is of independent electrons on a finer mesh, with the empty bands raised by HSE06's shift. Tauc's line is fitted where α is 30,000 to 200,000 per cm, and no gap is given where it ends well below the cells' lowest transitions. The index is at 633 nm, from ε∞ in a finite field, with that spectrum's dispersion.", "check_against_measurements": {"summary": "Against measurements on dense films and bulk glasses of oxides and oxynitrides, this method's mean error, and its root-mean-square error in a change, were: density 1% low and 5% (45 cases); Young's modulus 18% low and 21% (29 cases); index 1% high and 3% (34 cases); dielectric constant κ 3% low and 37% (76 cases); Tauc gap 13% low and 23% (31 cases, and 1 with no value). Over amorphous materials of all sorts, they were 1% high and 2% for 50 bond lengths, and 1% high and 13% for 53 coordination numbers. No formation energy or thermal conductivity was compared.", "properties": {"density": {"bar": "met", "least_change_taken_as_resolved": "12%"}, "Young's modulus": {"bar": "missed, with an error in a change of 21% (23% among films), against a bar of 11% and 64% for predicting no change", "least_change_taken_as_resolved": "26%"}, "refractive index": {"bar": "missed, with an error in a change of 4.1% among films, against a bar of 3.5% and 19% for predicting no change", "least_change_taken_as_resolved": "7%"}, "dielectric constant κ": {"bar": "missed, with an error in a change of 37% (45% among films), against a bar of 15% and 90% for predicting no change", "least_change_taken_as_resolved": "57%"}, "Tauc gap": {"bar": "missed, with an error in a change of 23%, against a bar of 9% and 39% for predicting no change", "least_change_taken_as_resolved": "26%"}, "mean bond length": {"bar": "missed, with an error in a change of 2.7% among films, against a bar of 2% and 22% for predicting no change", "least_change_taken_as_resolved": "4%"}, "mean coordination number": {"bar": "missed, with an error in a change of 13% (15% among films), against a bar of 10% and 69% for predicting no change", "least_change_taken_as_resolved": "17%"}}}, "known_limit": "In the comparison with measurements, five of nine films with much La or Zr had a calculated κ of 1.6 to 1.8 times the measured one, though two of LaLuO₃ had a third too little. So a rise in κ that comes from adding either may not be real.", "atoms_in_the_cell": {"Al": 19, "La": 13, "O": 63, "Ta": 6}, "density_g_per_cm3": 5.398, "youngs_modulus_gpa": 90.325, "mean_coordination": 5.447, "mean_bond_length_angstrom": 2.13, "formation_energy_ev_per_atom": -3.409, "static_dielectric_constant": 15.932, "refractive_index": 1.899, "tauc_gap_ev": 5.533, "bulk_modulus_gpa": 81.438, "shear_modulus_gpa": 34.34, "electronic_dielectric_constant": 3.514, "hse06_gap_between_levels_at_gamma_ev": 5.605, "failures": [], "structure_from_the_learned_potential": {"cubic_cell_side_angstrom": 11.094, "positions_angstrom": {"Al": [[6.64, 1.376, 8.537], [2.425, 6.284, 8.467], [9.676, 6.495, 1.324], [3.435, 1.766, 8.17], [4.936, 2.481, 1.961], [9.518, 9.306, 10.807], [10.609, 4.904, 9.944], [6.917, 9.346, 9.656], [1.682, 7.367, 5.749], [8.59, 1.714, 6.179], [1.363, 3.761, 8.066], [1.355, 2.708, 10.692], [3.882, 7.24, 2.209], [2.838, 4.647, 5.639], [3.592, 8.509, 10.567], [1.916, 11.004, 10.055], [4.632, 10.275, 8.279], [0.923, 7.511, 11.076], [0.072, 2.892, 5.421]], "La": [[10.953, 0.904, 2.297], [4.707, 8.212, 5.36], [7.18, 4.041, 10.723], [0.952, 11.075, 6.366], [9.978, 7.64, 8.049], [4.816, 1.127, 5.3], [1.215, 4.923, 2.678], [4.084, 10.512, 2.096], [7.852, 4.766, 6.901], [8.672, 3.846, 3.074], [8.043, 10.176, 4.5], [6.858, 7.546, 1.355], [9.874, 1.154, 9.068]], "O": [[8.264, 5.479, 1.089], [6.349, 10.693, 8.555], [9.642, 0.458, 6.761], [4.431, 10.134, 6.582], [2.984, 6.327, 5.118], [0.267, 1.331, 4.644], [7.43, 1.526, 10.099], [5.145, 1.967, 7.896], [2.274, 2.676, 9.152], [8.499, 0.257, 2.583], [4.826, 3.09, 0.234], [5.898, 0.994, 1.407], [6.739, 7.522, 9.88], [9.566, 11.03, 0.152], [8.358, 2.476, 1.131], [7.012, 4.974, 4.65], [1.892, 9.075, 5.307], [2.642, 4.682, 7.336], [6.497, 7.095, 7.065], [3.849, 5.524, 9.665], [5.191, 6.588, 3.232], [6.302, 3.35, 2.79], [10.996, 5.979, 0.257], [7.205, 1.125, 5.307], [9.193, 5.367, 9.037], [3.902, 7.05, 7.625], [3.213, 8.444, 3.235], [10.941, 8.503, 10.142], [4.405, 3.925, 5.183], [5.62, 9.963, 3.997], [1.178, 7.199, 7.381], [0.591, 7.122, 4.379], [0.964, 5.202, 9.03], [4.581, 8.233, 0.931], [4.044, 1.473, 3.12], [0.709, 11.002, 8.772], [5.573, 5.593, 0.657], [1.721, 10.62, 2.814], [3.984, 4.126, 2.456], [9.633, 8.684, 5.947], [0.943, 7.97, 1.684], [10.852, 3.201, 2.536], [10.8, 3.172, 10.204], [7.031, 9.919, 0.249], [1.345, 4.036, 4.91], [2.101, 3.888, 0.582], [9.345, 3.119, 5.357], [9.991, 5.995, 2.976], [4.778, 8.845, 9.308], [10.467, 9.363, 3.596], [2.681, 9.861, 0.038], [2.31, 7.445, 9.99], [2.872, 6.165, 1.35], [9.486, 6.098, 5.941], [8.651, 9.324, 9.242], [1.309, 1.082, 0.159], [2.79, 1.514, 6.568], [6.265, 4.941, 8.659], [3.418, 0.215, 9.053], [9.109, 8.096, 0.94], [7.916, 2.342, 7.702], [8.043, 7.842, 3.774], [0.199, 2.825, 7.202]], "Ta": [[5.359, 4.711, 3.766], [9.683, 7.355, 4.574], [7.693, 0.681, 0.896], [1.188, 8.913, 3.323], [5.531, 6.677, 8.594], [3.872, 4.773, 0.312]]}}, "structure_relaxed_by_dft": {"cubic_cell_side_angstrom": 11.072, "positions_angstrom": {"Al": [[6.607, 1.375, 8.529], [2.421, 6.256, 8.444], [9.67, 6.504, 1.348], [3.394, 1.736, 8.149], [4.924, 2.494, 1.947], [9.543, 9.304, 10.812], [10.572, 4.88, 9.947], [6.953, 9.356, 9.649], [1.734, 7.309, 5.74], [8.54, 1.737, 6.179], [1.326, 3.749, 8.045], [1.342, 2.689, 10.67], [3.896, 7.209, 2.177], [2.835, 4.583, 5.622], [3.575, 8.475, 10.537], [1.887, 10.941, 10.03], [4.616, 10.236, 8.257], [0.951, 7.465, 0.01], [0.056, 2.871, 5.41]], "La": [[10.956, 0.905, 2.292], [4.731, 8.206, 5.319], [7.181, 4.088, 10.679], [0.904, 10.989, 6.33], [9.999, 7.63, 8.062], [4.776, 1.127, 5.28], [1.224, 4.931, 2.678], [4.101, 10.491, 2.069], [7.838, 4.776, 6.9], [8.65, 3.845, 3.067], [8.065, 10.191, 4.518], [6.857, 7.562, 1.362], [9.844, 1.127, 9.035]], "O": [[8.243, 5.505, 1.112], [6.329, 10.666, 8.559], [9.562, 0.439, 6.727], [4.464, 10.115, 6.552], [3.009, 6.251, 5.052], [0.226, 1.302, 4.639], [7.429, 1.504, 10.078], [5.104, 1.934, 7.885], [2.245, 2.665, 9.126], [8.503, 0.328, 2.613], [4.819, 3.089, 0.222], [5.89, 1.01, 1.409], [6.758, 7.553, 9.823], [9.567, 11.025, 0.188], [8.321, 2.522, 1.115], [6.983, 4.962, 4.667], [1.944, 9.025, 5.303], [2.604, 4.671, 7.312], [6.477, 7.138, 7.012], [3.829, 5.497, 9.593], [5.208, 6.579, 3.196], [6.276, 3.36, 2.787], [10.973, 5.952, 0.278], [7.151, 1.14, 5.322], [9.134, 5.334, 9.064], [3.87, 7.045, 7.553], [3.22, 8.407, 3.203], [10.948, 8.476, 10.157], [4.392, 3.849, 5.18], [5.631, 9.931, 3.946], [1.179, 7.176, 7.361], [0.62, 7.093, 4.383], [0.929, 5.193, 9.008], [4.587, 8.22, 0.906], [4.01, 1.482, 3.084], [0.68, 10.927, 8.739], [5.55, 5.613, 0.599], [1.743, 10.596, 2.812], [3.967, 4.149, 2.437], [9.696, 8.695, 5.988], [0.926, 7.918, 1.711], [10.835, 3.203, 2.547], [10.762, 3.145, 10.19], [7.025, 9.92, 0.27], [1.336, 3.996, 4.893], [2.086, 3.876, 0.576], [9.311, 3.119, 5.346], [9.967, 6.0, 3.002], [4.732, 8.787, 9.257], [10.473, 9.349, 3.631], [2.649, 9.809, 0.045], [2.303, 7.408, 9.956], [2.857, 6.17, 1.303], [9.485, 6.113, 5.977], [8.686, 9.37, 9.241], [1.305, 1.059, 0.148], [2.739, 1.475, 6.553], [6.239, 4.974, 8.617], [3.381, 0.18, 9.024], [9.11, 8.11, 0.97], [7.878, 2.365, 7.705], [8.043, 7.856, 3.816], [0.158, 2.801, 7.194]], "Ta": [[5.33, 4.706, 3.776], [9.697, 7.36, 4.597], [7.692, 0.71, 0.901], [1.226, 8.883, 3.331], [5.505, 6.719, 8.543], [3.85, 4.764, 0.275]]}}, "run_times": ["melt and quench on the learned potential PET-MAD-S 1.6 (with VASP's single points, to correct its pressure), 6 runs (96 to 101 atoms): 6,008 to 7,592 s each on 4 vCPUs (AMD EPYC).", "r²SCAN+rVV10 relaxation in VASP, 6 runs (96 to 101 atoms): 301 to 1,436 s each on 16 vCPUs (AMD EPYC, Intel Xeon).", "r²SCAN response to a field in VASP, 4 runs (101 atoms): 1,700 to 2,958 s each on 16 vCPUs (AMD EPYC, Intel Xeon).", "r²SCAN+rVV10 force constants in VASP, 4 runs (101 atoms): 595 to 2,425 s each on 16 vCPUs (AMD EPYC, Intel Xeon).", "r²SCAN+rVV10 elastic constants in VASP, 6 runs (96 to 101 atoms): 1,188 to 3,339 s each on 16 vCPUs (AMD EPYC, Intel Xeon).", "HSE06 levels in VASP, 4 runs (101 atoms): 260 to 419 s each on 16 vCPUs (AMD EPYC, Intel Xeon).", "r²SCAN optical spectrum in VASP, 4 runs (101 atoms): 662 to 1,164 s each on 16 vCPUs (AMD EPYC, Intel Xeon)."]}